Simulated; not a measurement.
{"formula": "LaMg2", "space_group": "Fd-3m", "property": "surface energy and work function", "of": {"face": "(1 1 1)", "termination": "half a plane of Mg, with La at 0.63 Å beneath it as cut"}, "method": {"name": "r²SCAN on a slab", "program": "dft", "known_error": "In our r²SCAN tests, work functions were 0.2 eV too low on average and up to 0.7 (37 faces of 16 crystals), and five elements' mean surface energies within 21% of measurement; compounds' are untested."}, "notes": ["The surface stress is rough: in our test on one face of a metal, it went from 0.8 to 1.9 N/m with the mesh and the thickness.", "The cut leaves half of one plane on each side, and a face that ends in a whole plane can have very different values.", "The cut breaks 26.9 La–Mg (3.65 Å), 9.0 La–La (3.81 Å) and 9.0 Mg–Mg (3.11 Å) bonds per nm², for the two new faces together.", "The slab is bare and stoichiometric. A learned potential (PET-OMat) chose its cut and starting positions, from which r²SCAN relaxed it. A reconstruction may have been missed, and no other thickness was tried."], "values": {"surface_energy_J_per_m2": 1.01, "work_function_eV": 2.68, "tensile_surface_stress_averaged_over_directions_N_per_m": 0.1, "outer_atoms_move_out_from_slab_middle_A": {"Mg": -0.22}}, "structure": {"origin_choice": 2, "cell": {"a": 8.793}, "sites": [["La", "8a", 0.125, 0.125, 0.125], ["Mg", "16d", 0.5, 0.5, 0.5]], "relaxed_in": "r²SCAN", "starting_structure": "a measured one from the Crystallography Open Database", "slab": {"atoms": 36, "thickness_A": 15.2, "surface_cell": {"a": 6.22, "b": 10.77, "gamma": 90.0}}}, "ground_state": {"method": "r²SCAN", "program": "dft", "energy_above_hull_meV_per_atom": 0, "magnetic_order": "none"}, "notes_on_the_results": {"notes": ["Another cut of this face gives 0.9 J/m², as the mean of its two sides.", "Another cut of this face gives 0.96 J/m², as the mean of its two sides."]}, "run_times": {"this_property": ["The learned potential PET-OMat, first guess at the structure, which DFT may not use (6 atoms): 8 s on 4 vCPUs (Intel Xeon).", "The learned potential PET-OMat, screening and relaxations of candidate slabs, 4 runs (at most 112 atoms): from 31 s (1 face) to 94 s (7 faces) on 16 vCPUs (AMD EPYC), summing to 3.6 min.", "r²SCAN relaxation in a fixed cell, 7 runs (cell with vacuum): from 21 s (18 atoms, 36 k-points, 4 steps) to 97 s (36 atoms, 24 k-points, 4 steps) on 16 vCPUs (AMD EPYC), summing to 7.2 min.", "r²SCAN single point, 9 runs: from 19 s (18 atoms, 81 k-points, cell with vacuum) to 1.9 min (36 atoms, 54 k-points, cell with vacuum) on 16 vCPUs (AMD EPYC), summing to 9.1 min.", "r²SCAN single point, 3 runs (6 atoms): from 36 s (1,053 k-points) to 48 s (1,323 k-points) on 4 vCPUs (AMD EPYC), summing to 2.0 min.", "Together these used 5.5 vCPU-hours.", "These runs were for 7 cuts of its faces together."]}}